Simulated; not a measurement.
{"material": "amorphous SiO₂/largely crystalline HfO₂ with an oxide layer of 50% Ba and 50% Ca", "family": "dipole layers between amorphous silica and largely crystalline hafnia", "design": {"dopant": "Ca", "codopant": "Ba", "share": 50}, "added_cations_1e14_per_cm2": {"Ba": 3.63, "Ca": 3.63}, "method": "Learned potentials made this structure. NEP89 quenched the two films, and PET-MAD relaxed them, and then, with every mass set to 25 u, melted the middle of the stack at 5000 K, held it at 3200 K for 4.5 ps, cooled it to 1400 K in 9 ps and then to 100 K, and relaxed it. r²SCAN at 500 eV (PAW, Γ point, dipole correction) then relaxed it for up to 12 steps, towards 0.12 eV/Å. Atoms tagged 0 stayed where the potentials put them, and those tagged 2 moved as one body. The undoped stacks' and crystalline oxides' values were calculated beforehand in the DFT code, with the same PAW files. A threshold shift is the vacuum step of a blank, which is the same stack with a layer of HfO₂, less this stack's.", "check_against_measurements": "This method missed its check: for six elements, differences between mean shifts were 0.32 V off, where 0.25 was allowed and predicting no change gives 0.44. That supports a large change's direction, and not its size. The other quantities are unchecked. No measured shift was compared for Ba. No measured shift was compared for Ca.", "limits": "There is no silicon channel, gate metal or fixed charge, and the layer was put at the interface by hand. The potentials have no explicit long-range electrostatics. PET-MAD's energies favour large dipoles more than r²SCAN's do, so it probably exaggerates differences between layers. The slab's free faces can set its gap. The melt's height is fixed by an assumed volume for each oxide, which the added thickness mostly repeats.", "note": "This is one small glass. Its step scatters from glass to glass by 0.6 to 1.2 V, depending on the layer, so only the mean of many is a prediction. A state's shares are as the DFT code divides it among the atoms, and another division would give other shares.", "zero_of_the_shifts": "The blank only adds HfO₂ to HfO₂, which should shift nothing, yet its vacuum step lies 0.26 ± 0.05 V from that of the stack with no layer, for an unknown cause. So the zero of these shifts is unsure by about that much, and those from the blank were mostly more negative than the measured ones.", "threshold_shift_of_all_cells_V": {"mean": -1.093, "standard_error": 0.077, "cells": 128, "mean_from_the_stack_with_no_layer": -0.828}, "r2SCAN": {"vacuum_step_hafnia_less_silica_eV": 0.223, "slab_gap_eV": 3.835, "highest_filled_state_shares": {"Si": 0.0, "O": 0.95, "Hf": 0.04, "Ba": 0.0, "Ca": 0.0}, "lowest_empty_state_shares": {"Si": 0.25, "O": 0.62, "Hf": 0.02, "Ba": 0.06, "Ca": 0.05}, "threshold_shift_V": -0.844, "largest_force_left_eV_per_angstrom": 0.088, "dopants": {"Ba": {"effective_coordination_number": 5.28, "oxygen_bond_angstrom": 2.661, "share_of_its_oxygens_on_Si": 0.44, "share_of_its_oxygens_on_Hf": 0.56}, "Ca": {"effective_coordination_number": 4.11, "oxygen_bond_angstrom": 2.224, "share_of_its_oxygens_on_Si": 0.56, "share_of_its_oxygens_on_Hf": 0.44}}, "Si_O_Si_bridges": 44, "oxygens_on_one_Si": 8, "O_O_bonds": 0}, "structure_from_the_learned_potentials": {"cell_angstrom": [10.5, 10.5, 30.0], "elements": "Si O O Si Si O O O O Si O O O Si O Si O Si O O O O Si O Si Si Si Si O O Si O O O Si Si Si Si O O O O Si O O O Si O O O O O O O O Si O O O O O O O O O Si O Si O Si O Si O O O Hf O O Hf O Hf Hf Hf O O Hf Hf O Hf O O O Hf O Hf O O O O O Hf Hf O O Hf O Hf O O O O O O Hf Hf O O Hf O O O O O Hf O Hf O O O Hf O Hf O O O Hf Hf O O Hf O O O O O Ba Ca Ba Ca O O Ca O Ca O Ba O O Ba O", "tags": "0111101011101010110111000111001100110100100001010011111111011110001000012122112121212112222112111121222122111121111221221211222222122112121121211111111111111111", "positions_angstrom": [[6.169, 8.598, 8.857], [0.782, 10.025, 11.668], [9.614, 3.032, 10.285], [10.336, 9.805, 10.411], [6.286, 4.614, 11.683], [3.147, 6.063, 7.098], [3.188, 5.721, 11.623], [7.966, 6.501, 6.355], [5.55, 8.156, 10.29], [10.476, 5.843, 13.155], [10.024, 10.334, 14.325], [3.481, 0.656, 8.518], [5.363, 4.773, 13.03], [1.668, 5.991, 7.788], [2.158, 8.783, 13.714], [1.436, 3.488, 6.489], [3.15, 0.187, 12.291], [2.929, 1.556, 13.198], [7.749, 8.847, 9.049], [9.694, 2.247, 15.273], [4.961, 1.372, 10.506], [2.573, 8.275, 11.112], [9.06, 3.06, 6.835], [9.16, 4.525, 7.479], [2.323, 1.757, 8.706], [9.111, 3.244, 11.841], [4.13, 5.848, 12.965], [2.092, 6.733, 10.915], [2.502, 4.258, 5.476], [5.231, 5.897, 5.698], [9.164, 8.193, 9.289], [9.438, 1.899, 12.682], [0.892, 1.212, 9.227], [1.892, 6.64, 9.268], [6.085, 7.622, 11.743], [10.257, 1.402, 14.036], [6.396, 6.218, 6.842], [2.188, 9.372, 12.254], [6.425, 4.864, 7.779], [9.197, 1.808, 7.868], [6.765, 6.146, 11.371], [5.918, 7.503, 7.698], [6.14, 3.351, 7.202], [2.119, 2.193, 7.153], [5.834, 2.175, 8.272], [2.958, 2.909, 9.659], [3.899, 4.96, 6.125], [6.892, 8.688, 12.6], [10.445, 3.09, 5.894], [4.702, 3.563, 6.453], [3.92, 8.905, 18.833], [3.363, 2.767, 12.198], [0.783, 6.473, 11.856], [9.816, 4.501, 12.535], [4.818, 7.318, 12.773], [4.141, 2.776, 10.781], [5.228, 3.974, 10.625], [9.256, 0.502, 10.24], [7.493, 2.953, 6.32], [3.464, 5.771, 14.422], [7.514, 3.584, 11.855], [10.477, 9.135, 8.906], [1.391, 1.708, 13.771], [9.209, 6.753, 8.686], [0.376, 6.528, 6.868], [5.028, 0.92, 8.936], [9.442, 8.445, 10.89], [9.854, 1.72, 9.35], [5.696, 10.062, 8.436], [9.309, 6.097, 7.238], [1.32, 4.409, 7.849], [2.133, 5.743, 15.39], [7.378, 10.11, 22.706], [7.424, 5.978, 18.906], [2.124, 2.374, 24.472], [5.628, 3.746, 22.997], [8.886, 4.635, 17.123], [2.37, 1.043, 19.994], [3.88, 6.329, 24.099], [2.096, 8.762, 20.799], [2.128, 3.744, 22.999], [5.807, 9.891, 18.264], [9.127, 8.996, 22.999], [0.224, 0.654, 18.823], [5.63, 5.184, 24.523], [7.259, 2.001, 20.302], [0.366, 7.3, 20.403], [7.376, 7.584, 22.515], [0.38, 6.331, 24.099], [0.375, 7.583, 22.515], [9.128, 7.626, 24.472], [5.665, 8.713, 20.872], [1.937, 9.864, 18.911], [5.629, 10.434, 24.522], [2.116, 4.83, 19.223], [0.919, 5.252, 14.398], [9.126, 6.253, 20.658], [9.206, 3.461, 20.75], [2.125, 7.624, 24.474], [5.398, 0.748, 16.926], [2.127, 8.995, 23.001], [7.379, 6.331, 24.098], [3.872, 7.583, 22.516], [3.872, 3.489, 18.888], [0.378, 1.082, 24.097], [0.378, 10.109, 22.709], [0.358, 2.109, 20.294], [5.58, 6.236, 20.534], [2.078, 3.491, 20.846], [0.257, 8.633, 18.814], [0.374, 2.332, 22.513], [2.03, 7.172, 16.078], [0.508, 3.377, 18.728], [9.099, 4.781, 19.141], [7.331, 7.386, 20.412], [9.128, 10.434, 24.523], [3.871, 2.332, 22.513], [5.622, 4.843, 18.999], [0.379, 4.86, 22.71], [2.128, 10.433, 24.523], [3.75, 6.08, 18.86], [5.625, 2.376, 24.468], [2.116, 6.226, 20.695], [3.92, 7.518, 20.408], [2.13, 5.183, 24.524], [3.878, 1.082, 24.097], [9.125, 2.376, 24.468], [3.878, 4.859, 22.709], [5.625, 7.625, 24.471], [9.128, 3.746, 22.997], [7.249, 3.411, 18.901], [7.378, 1.082, 24.096], [3.877, 10.108, 22.709], [7.605, 0.692, 18.582], [7.546, 8.66, 18.784], [5.627, 8.996, 22.998], [3.954, 2.218, 20.448], [7.373, 2.335, 22.512], [5.643, 3.432, 20.892], [9.115, 9.998, 19.306], [9.129, 5.184, 24.523], [9.124, 8.757, 20.904], [7.379, 4.861, 22.707], [2.263, 10.195, 17.012], [5.639, 5.219, 17.061], [4.92, 9.642, 14.498], [4.144, 7.068, 16.971], [7.655, 6.736, 16.444], [0.173, 3.803, 16.39], [5.755, 8.553, 16.702], [0.384, 5.878, 18.86], [1.033, 9.083, 15.571], [9.492, 6.884, 13.856], [9.022, 8.857, 13.023], [9.052, 0.972, 20.694], [7.292, 2.535, 16.463], [3.95, 1.484, 14.41], [5.445, 0.969, 19.95], [3.221, 2.056, 16.713], [2.266, 4.637, 16.575]]}, "structure_after_r2SCAN": {"cell_angstrom": [10.5, 10.5, 30.0], "elements": "Si O O Si Si O O O O Si O O O Si O Si O Si O O O O Si O Si Si Si Si O O Si O O O Si Si Si Si O O O O Si O O O Si O O O O O O O O Si O O O O O O O O O Si O Si O Si O Si O O O Hf O O Hf O Hf Hf Hf O O Hf Hf O Hf O O O Hf O Hf O O O O O Hf Hf O O Hf O Hf O O O O O O Hf Hf O O Hf O O O O O Hf O Hf O O O Hf O Hf O O O Hf Hf O O Hf O O O O O Ba Ca Ba Ca O O Ca O Ca O Ba O O Ba O", "tags": "0111101011101010110111000111001100110100100001010011111111011110001000012122112121212112222112111121222122111121111221221211222222122112121121211111111111111111", "positions_angstrom": [[6.169, 8.598, 8.857], [0.796, 10.017, 11.627], [9.657, 3.061, 10.239], [10.335, 9.811, 10.389], [6.338, 4.64, 11.582], [3.147, 6.063, 7.098], [3.25, 5.76, 11.558], [7.966, 6.501, 6.355], [5.54, 8.163, 10.276], [10.55, 5.863, 13.129], [10.132, 10.343, 14.24], [3.481, 0.656, 8.518], [5.419, 4.772, 12.924], [1.668, 5.991, 7.788], [2.297, 8.879, 13.648], [1.436, 3.488, 6.489], [3.139, 0.29, 12.115], [2.976, 1.614, 13.092], [7.749, 8.847, 9.049], [9.76, 2.234, 15.197], [4.984, 1.416, 10.487], [2.623, 8.322, 11.047], [9.06, 3.06, 6.835], [9.16, 4.525, 7.479], [2.323, 1.757, 8.706], [9.16, 3.284, 11.795], [4.197, 5.854, 12.895], [2.143, 6.778, 10.897], [2.502, 4.258, 5.476], [5.231, 5.897, 5.698], [9.165, 8.197, 9.279], [9.48, 1.937, 12.625], [0.892, 1.212, 9.227], [1.892, 6.64, 9.268], [6.136, 7.638, 11.705], [10.329, 1.416, 13.957], [6.396, 6.218, 6.842], [2.249, 9.436, 12.179], [6.425, 4.864, 7.779], [9.197, 1.808, 7.868], [6.826, 6.175, 11.293], [5.918, 7.503, 7.698], [6.14, 3.351, 7.202], [2.119, 2.193, 7.153], [5.834, 2.175, 8.272], [2.984, 2.935, 9.603], [3.899, 4.96, 6.125], [6.962, 8.706, 12.529], [10.445, 3.09, 5.894], [4.702, 3.563, 6.453], [4.132, 8.877, 18.642], [3.392, 2.867, 12.128], [0.848, 6.533, 11.852], [9.851, 4.556, 12.476], [4.898, 7.317, 12.745], [4.176, 2.834, 10.722], [5.274, 4.017, 10.514], [9.25, 0.506, 10.233], [7.493, 2.953, 6.32], [3.556, 5.75, 14.351], [7.561, 3.612, 11.767], [10.462, 9.148, 8.879], [1.442, 1.769, 13.667], [9.209, 6.753, 8.686], [0.376, 6.528, 6.868], [5.028, 0.92, 8.936], [9.454, 8.444, 10.872], [9.854, 1.72, 9.35], [5.696, 10.062, 8.436], [9.309, 6.097, 7.238], [1.32, 4.409, 7.849], [2.228, 5.74, 15.324], [7.604, 10.07, 22.518], [7.633, 5.949, 18.751], [2.351, 2.334, 24.283], [5.855, 3.706, 22.808], [9.124, 4.628, 16.972], [2.621, 1.009, 19.765], [4.106, 6.289, 23.911], [2.304, 8.731, 20.593], [2.354, 3.704, 22.81], [6.029, 9.84, 18.122], [9.354, 8.956, 22.811], [0.449, 0.629, 18.654], [5.857, 5.144, 24.334], [7.491, 1.959, 20.133], [0.587, 7.278, 20.21], [7.603, 7.544, 22.326], [0.606, 6.291, 23.911], [0.602, 7.543, 22.326], [9.354, 7.586, 24.284], [5.894, 8.694, 20.653], [2.163, 9.828, 18.724], [5.856, 10.394, 24.333], [2.34, 4.8, 19.056], [1.014, 5.248, 14.329], [9.35, 6.221, 20.487], [9.438, 3.416, 20.574], [2.352, 7.584, 24.286], [5.582, 0.677, 16.762], [2.354, 8.955, 22.812], [7.606, 6.291, 23.91], [4.099, 7.543, 22.327], [4.105, 3.456, 18.719], [0.605, 1.042, 23.908], [0.604, 10.069, 22.52], [0.589, 2.073, 20.129], [5.801, 6.21, 20.383], [2.307, 3.444, 20.666], [0.473, 8.608, 18.584], [0.601, 2.292, 22.324], [2.167, 7.176, 15.986], [0.745, 3.337, 18.568], [9.313, 4.757, 19.0], [7.556, 7.369, 20.233], [9.354, 10.394, 24.334], [4.098, 2.292, 22.325], [5.847, 4.806, 18.874], [0.606, 4.82, 22.521], [2.355, 10.393, 24.335], [3.992, 6.04, 18.688], [5.852, 2.336, 24.279], [2.345, 6.198, 20.516], [4.141, 7.486, 20.22], [2.357, 5.143, 24.336], [4.105, 1.042, 23.909], [9.352, 2.336, 24.28], [4.105, 4.819, 22.52], [5.852, 7.585, 24.282], [9.355, 3.706, 22.808], [7.494, 3.392, 18.753], [7.605, 1.042, 23.907], [4.104, 10.068, 22.521], [7.818, 0.672, 18.414], [7.78, 8.626, 18.578], [5.854, 8.956, 22.81], [4.181, 2.178, 20.279], [7.6, 2.295, 22.324], [5.869, 3.4, 20.699], [9.336, 9.983, 19.127], [9.356, 5.144, 24.334], [9.356, 8.722, 20.703], [7.606, 4.821, 22.518], [2.471, 10.203, 16.819], [5.886, 5.105, 16.9], [4.988, 9.678, 14.497], [4.37, 6.94, 16.769], [7.91, 6.736, 16.33], [0.372, 3.689, 16.316], [5.95, 8.484, 16.546], [0.607, 5.848, 18.697], [1.147, 9.073, 15.517], [9.585, 6.912, 13.847], [9.064, 8.867, 13.016], [9.279, 0.93, 20.528], [7.401, 2.606, 16.34], [4.028, 1.514, 14.267], [5.667, 0.936, 19.77], [3.432, 2.054, 16.62], [2.42, 4.638, 16.493]]}, "run_times": ["melt and quench of 2 cells with the learned potential PET-MAD, 64 runs (160 atoms): 1,966 to 6,242 s each on 4 vCPUs (AMD EPYC, Intel Xeon).", "r²SCAN relaxation, 128 runs (160 atoms): 118 to 1,112 s each on 16 vCPUs (AMD EPYC, Intel Xeon).", "HSE06 single point, 4 runs (160 atoms): 519 to 1,405 s each on 16 vCPUs (AMD EPYC, Intel Xeon)."]}